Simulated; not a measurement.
{"formula": "Ba2SrU3N8", "space_group": "R3m", "property": "refractive index and optical absorption", "method": {"name": "r²SCAN by independent particles, moved to HSE06's gap, without excitons, local fields, phonons or spin–orbit coupling", "program": "dft", "known_error": "In our tests on 54 crystals with direct gaps over 1.2 eV, it missed the refractive index measured below the gap by 3% on average, while Abbe numbers were about a quarter too high, and absorption near the edge was often only half the measured."}, "notes": ["The onsets share the error of HSE06's gap. In our three tests on gaps that end in an empty f level, HSE06 without spin–orbit coupling lay 0 to 1.1 eV above the measured optical gap.", "Coordinates of k are in the reciprocal axes of the conventional cell.", "The remaining notes are on the crystal's structure and ground state.", "In our tests against measurement, r²SCAN bound U₂N₃ too strongly, by 0.12 to 0.15 eV per atom, though it had UN's formation energy right.", "The gap in r²SCAN is typically 20 to 30% too narrow, by our tests.", "With spin–orbit coupling a gap in r²SCAN is usually too narrow, so it needn't be nearer the real one than the gap without."], "caution": "Some of these results are doubtful; see the notes after them.", "structure": {"cell": {"a": 7.031, "c": 18.783}, "sites": [["Ba", "3a", 0, 0, 0], ["Ba", "3a", 0, 0, 0.3812], ["Sr", "3a", 0, 0, 0.5997], ["U", "9b", 0.1667, 0.8333, 0.8333], ["N", "3a", 0, 0, 0.2244], ["N", "3a", 0, 0, 0.775], ["N", "9b", 0.1417, 0.8583, 0.1125], ["N", "9b", 0.1918, 0.8082, 0.5555]], "relaxed_in": "r²SCAN", "starting_structure": "a calculated one from the Alexandria database"}, "values": {"refractive_index_at_long_wavelengths": 2.57, "electronic_permittivity": 6.61, "refractive_index_at_589_nm": 2.8, "refractive_index_at_589_nm_by_polarisation": {"across c": 2.95, "along c": 2.48}, "birefringence_at_long_wavelengths": 0.359, "birefringence_at_589_nm": 0.468, "abbe_number": null, "onset_of_direct_absorption_at_1_per_μm_eV": 2.57, "onset_above_band_gap_eV": 0.24, "onset_of_direct_absorption_at_10_per_μm_eV": 3.08, "direct_absorption_at_589_nm_per_μm": 0, "efficiency_of_an_ideal_solar_cell_0.5_μm_thick_by_direct_absorption_percent": 9.8}, "ground_state": {"method": "r²SCAN", "program": "dft", "energy_above_hull_meV_per_atom": 21, "magnetic_order": "none"}, "notes_on_the_results": {"notes": ["Every transition is moved up by 1.04 eV, which makes the least direct gap 2.52 eV, as in HSE06. The band gap in HSE06 is 2.33 eV, and without phonons nothing is absorbed between the two.", "The transition across r²SCAN's least direct gap, at the zone-boundary point k = (0, 0.5, 1), is weak: its Kane energy 2|p|²/m is 0.03 eV, as a mean over polarisations (0.00 across c and 0.09 along c). The first transition at that point whose mean Kane energy is 1 eV or more lies 3.00 eV higher.", "Some polarisation reaches 1 per μm at 2.52 eV, and at 2.67 eV all of them do, a spread of 0.15 eV. By axis, it is first reached at 2.67 eV across c and 2.52 eV along c.", "Up to 10 eV, the mean ε₂, smoothed by 0.1 eV, has peaks of 7.2 at 3.7 eV, 7.5 at 4.7 eV and 7.8 at 5.9 eV.", "The mean index rises by 0.2898 from 656 to 486 nm, for an Abbe number of 6.2, which doesn't count, since the crystal absorbs at or near those wavelengths.", "Sunlight (AM1.5G) offers 8.4 mA/cm² above the band gap of 2.33 eV, of which a film 500 nm thick on a mirror, with no reflection at its front, absorbs 5.3 by direct transitions. With only the radiative loss of a perfect absorber with that gap, a film's efficiency would be 9.8%.", "With an empty 5f shell, the real absorption can begin far under HSE06's gap. UO₃'s begins about 1 eV under it (Wei et al., Chem. Sci. 16, 6744, 2025), and uranyl salts absorb from 2.5 eV (Skrodzki et al., Sci. Rep. 8, 11629, 2018), though our HSE06 gives UO₂F₂ a gap of 5.0 eV. If p, d or f levels of uranium form a band edge, spin–orbit coupling mixes them, which can brighten a weak or forbidden transition, though not one that parity forbids, and can shrink the spread between polarisations. r²SCAN misplaces the f levels of uranium, so the transitions from or to them are unreliable.", "Spin–orbit coupling, which is left out, narrows the least direct gap by 0.30 eV, and may move the onsets by as much."]}, "run_times": {"this_property": ["HSE06 single point (14 atoms, 4×4×4 k-mesh): 51 s on 16 vCPUs (Intel Xeon).", "r²SCAN single point with independent-particle optics (14 atoms, 4×4×4 k-mesh, 160 bands, k·p interpolation between the k-points): 51 s on 4 vCPUs (AMD EPYC).", "r²SCAN single point with independent-particle optics (14 atoms, 4×4×4 k-mesh, 1 k-point for the optics, 71 empty bands): 24 s on 4 vCPUs (AMD EPYC).", "Together these used 19 vCPU-minutes."]}}